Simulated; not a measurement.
{"material": "amorphous B₆₆Al₂₄Ba₁₀ oxide", "nominal_atomic_percent": {"Al": 9.8, "B": 26.94, "Ba": 4.08, "O": 59.18}, "how_its_cells_were_made": "The learned potential PET-MAD-S 1.6 cooled 6 melts of about 100 atoms (starting temperature 2900 to 4000 K) at 80 to 110 K/ps, with its pressure corrected to DFT's, to 45% of their starting temperature, and then to 300 K in a few ps. VASP, in r²SCAN+rVV10 without spin, then relaxed each glass's atoms and volume at 0 K. Springs kept the hot anions from pairing. So fast a quench leaves more disorder than a real glass has, and the composition may really crystallise or unmix.", "caution": "Some of these results are doubtful; see the notes after them.", "cell": "Number 4 of 6. One cell's values scatter about the glass's.", "atoms_in_the_cell": {"Al": 10, "B": 26, "Ba": 4, "O": 58}, "structure": {"method": "A learned potential's quench, last relaxed in r²SCAN+rVV10 by our DFT code.", "cubic_cell_side_angstrom": 10.903, "positions_angstrom": {"Al": [[3.4, 10.66, 10.44], [6.39, 3.74, 8.81], [9.61, 6.92, 7.66], [3.08, 6.41, 7.1], [8.14, 3.78, 5.92], [0.84, 4.87, 8.38], [7.4, 1.07, 9.55], [2.03, 10.41, 2.34], [2.96, 1.98, 3.56], [9.48, 9.97, 9.34]], "B": [[0.36, 1.66, 2.98], [4.62, 4.59, 5.78], [5.59, 8.73, 10.47], [5.07, 6.67, 9.07], [3.57, 2.4, 6.4], [9.57, 4.84, 1.21], [7.13, 8.5, 1.46], [8.74, 1.77, 3.08], [3.2, 5.36, 9.89], [8.19, 4.15, 3.19], [6.88, 1.58, 6.82], [7.1, 5.81, 7.75], [6.91, 10.15, 6.09], [4.81, 4.07, 3.22], [0.09, 6.75, 1.85], [10.72, 0.36, 7.37], [3.4, 9.06, 6.12], [3.33, 0.19, 7.58], [10.55, 2.81, 7.15], [2.21, 6.16, 2.81], [10.43, 8.86, 6.99], [2.92, 8.22, 3.89], [8.65, 3.19, 10.5], [3.92, 5.22, 1.39], [4.85, 2.1, 10.24], [9.62, 8.61, 1.02]], "Ba": [[5.83, 0.54, 2.19], [6.1, 7.03, 4.27], [9.86, 9.46, 3.98], [0.93, 1.99, 10.57]], "O": [[0.43, 3.15, 8.22], [4.86, 9.76, 10.89], [1.97, 8.94, 3.31], [4.39, 3.53, 6.6], [7.83, 2.84, 2.91], [3.04, 10.52, 8.75], [7.11, 4.53, 7.23], [5.13, 4.48, 4.49], [2.95, 8.12, 6.96], [6.04, 1.43, 10.56], [7.68, 3.95, 9.96], [6.11, 5.81, 8.77], [6.37, 0.26, 6.64], [3.69, 1.52, 10.67], [8.8, 1.85, 10.26], [6.29, 8.77, 2.46], [10.65, 0.25, 8.71], [5.14, 7.95, 9.4], [0.48, 0.29, 2.82], [7.39, 9.17, 5.51], [3.53, 10.39, 6.4], [10.48, 5.83, 1.0], [2.65, 5.24, 1.91], [8.68, 5.01, 2.24], [3.77, 6.13, 8.82], [10.04, 2.25, 3.2], [10.33, 5.79, 8.66], [8.34, 0.51, 3.12], [9.73, 3.68, 6.53], [10.76, 8.08, 1.63], [8.49, 8.3, 1.75], [2.08, 10.41, 0.61], [3.37, 0.39, 3.01], [3.51, 1.56, 7.48], [4.9, 3.28, 9.55], [6.87, 2.05, 8.1], [7.97, 4.69, 4.43], [1.45, 2.46, 2.81], [3.83, 8.67, 4.83], [1.74, 5.42, 7.02], [2.9, 2.25, 5.26], [3.13, 6.87, 3.55], [10.32, 7.77, 6.2], [7.33, 2.23, 5.76], [5.01, 5.03, 2.21], [4.34, 2.87, 2.9], [4.07, 5.47, 0.06], [9.94, 8.62, 8.28], [4.51, 5.87, 6.21], [0.88, 6.42, 2.92], [10.79, 10.11, 6.55], [7.87, 10.45, 8.98], [7.88, 6.8, 7.37], [6.77, 8.33, 0.14], [10.61, 1.5, 6.65], [2.02, 4.78, 9.78], [9.64, 3.74, 0.41], [9.72, 9.51, 0.06]]}}, "density": {"method": "The volume that VASP's r²SCAN+rVV10 gave after the learned potential's quench.", "known_error": "It was 4% from the measured density (root mean square) in 45 oxide glasses and dense films.", "g_per_cm3": 2.6}, "thermal_conductivity": {"method": "Calculated by the harmonic theory of Allen and Feldman, in r²SCAN+rVV10 without spin, by our plane-wave PAW DFT code. That relaxed the cell's atoms again at its volume, to 0.003 eV/Å, and found its force constants by perturbation theory, at 500 eV and Γ. They were interpolated to 4×4×4 wavevectors, with the long-ranged forces of the Born charges. A mode's diffusivity sums its couplings to the others by the heat flux, and we gave that sum's delta function a Gaussian's standard deviation of 1.8 meV, which is four spacings of the lower half of the modes. The modes have Bose–Einstein statistics, and the structure is frozen at every temperature. Anharmonicity, the long free paths of sound waves, any electrons' heat and a film's interfaces are left out.", "known_error": "It usually reads low, and it failed its check on films. For about 55 bulk oxide glasses at room temperature, it gave a median 0.8 of the measured value, and 0.65 to 1.1 for eight in ten. About a quarter of those were measured as diffusivities, which we multiplied by our own heat capacities. For 19 oxide and nitride films the median was 0.8 too, but that range was 0.5 to 1.6, and it predicted the changes between one laboratory's films no better than assuming none. In–Zn and In–Ga–Zn oxides read 0.45 to 0.75, and no oxide of Hf or Zr could be checked. Other temperatures are nearly unchecked, and the cold values can be much lower still, as Si₃N₄'s was at 100 K.", "at_300_k_w_per_m_k": 0.582, "along_x_y_and_z_at_300_k_w_per_m_k": [0.481, 0.685, 0.58], "by_temperature_w_per_m_k": {"100 K": 0.317, "150 K": 0.41, "200 K": 0.481, "250 K": 0.536, "300 K": 0.582, "400 K": 0.651, "500 K": 0.7, "600 K": 0.735}}, "dielectric_response": {"method": "Perturbation theory in r²SCAN+rVV10 by our DFT code, on a shifted 2×2×2 mesh, with the ions' part from the harmonic modes at Γ. One soft mode can dominate that part in a cell.", "known_error": "These weren't themselves checked against measurements. In 356 oxide cells both constants were a median 2% above those of a method in VASP, whose static constant erred by about 25% against measured oxides. That one was 1.6 to 1.8 times too high for five of nine films with much La or Zr, and only 0.4 to 0.6 of the four highest measured constants, those of Nb₂O₅, SrTa₂O₆, LaLuO₃ and a bismuth borate.", "electronic_dielectric_constant": 2.37, "static_dielectric_constant": 5.78, "mean_born_charges_e": {"Al": 2.61, "B": 2.16, "Ba": 2.62, "O": -1.6}}, "notes_on_the_results": {"caution": ["In this cell, as last relaxed in r²SCAN+rVV10 by our DFT code, boron has only two neighbours within 2 Å at 1 of 26 sites. The learned potential's fast quench often leaves such atoms, which a real glass needn't have. In r²SCAN+rVV10, cells with them typically have a harmonic mode at 1,800 to 2,100 cm⁻¹, which cells without them lack."]}, "run_times": ["r²SCAN+rVV10 relaxation, perturbation theory with a field and Allen–Feldman sums in our DFT code (98 atoms): 419 s on 16 vCPUs (Intel Xeon)."]}